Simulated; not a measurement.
{"what": "Modifying a surface, as before an etch: Cl replaced by F, on Ge(100)-(2×1), with one Cl on each dimer atom", "coverage": "6 exchanges in the cell, which is 4.7 per nm², or 3/4 for each (1×1) cell of the unreconstructed face", "series": "The coverage changes, through 1, 2, 4, 6 and 8 in the cell.", "method": "Plane-wave PAW DFT in our DFT code, with a smooth cutoff centred on 570 eV, a Γ-centred 3×3 mesh, a dipole correction, and Gaussian smearing of 0.02 eV, extrapolated to zero. Slabs and gases were relaxed in r²SCAN+rVV10. RPBE, rev-vdW-DF2 and HSE06 are single points on the r²SCAN+rVV10 structures and lattice, and of those only rev-vdW-DF2 has dispersion. The cell keeps the untreated lattice, so a modified layer can be strained. Energies have no zero-point, thermal or spin–orbit terms, and none is a barrier. Each slab's energy had a search for lower electronic states, spin-polarised ones included (a lighter one in HSE06). Each gas is the lowest of a few shapes, in each functional's own lowest spin, which needn't be the measured ground state.", "starting_surface": "Cl₈Ge₅₆H₁₆, over 128.0 Å². The slab was cut from the bulk crystal, with 7 atomic layers and an H-capped back. The lowest 2 layers and their H are held.", "search": "Basin hopping with short anneals, on the learned potentials PET-MAD-XS and PET-MAD-S (1.6), which have no spin, tried 7,146 structures, with the added atoms on the surface, in its bonds and beneath it. The lowest structures on like materials were also tried here, first on a learned potential. The surface's own atoms could move, but none was added or lost beyond the exchange, which fixes only the net composition. A structure didn't count if a molecule had come off, if two like added atoms had bonded, if one lay among the held atoms, or if it stood over 6 Å above the starting top. DFT calculated 16 of them and relaxed 6, with PET-MAD-S choosing the optimiser's steps. The lowest in this cell needn't be the real surface's form, nor one that it can reach.", "known_errors": "This kind's check against measurements passed for structures, and missed for energies and levels. In r²SCAN+rVV10, 25 bond lengths of adatoms on metals, Si and Ge were off by a mean 1.3% (0.03 Å), and the commonest site was right in all 30 layers, though for I on Ni(100) the lowest structure was a rebuilt one, and not the measured overlayer. It overbound H, O, Cl and I on metals by a mean 12% of the bond to the free atom (0.41 eV in 14 cases, against a mark of 8%), and by 28% in the four with a halogen. On those 14, rev-vdW-DF2 erred by 12% and RPBE by 5%. They take the lowest calculated coverage, which can be below the measured one. In r²SCAN+rVV10, eight changes of a work function, ionisation energy or electron affinity were off by a mean 38% (0.51 eV, against a mark of 25%), and 11 of 12 measured signs were right. The largest error was 87% (2.6 eV), for O on diamond, where the search found a rebuilt layer that the real surface needn't have. No binding energy was checked on a semiconductor. Against nine measured enthalpies of reactions among main-group gases, the bare electronic energies were off by a mean 2% (0.16 eV) in r²SCAN+rVV10, 8% in RPBE, 5% in rev-vdW-DF2 and 2% in HSE06. Against four of tungsten's fluorides, which also lack spin–orbit coupling, r²SCAN+rVV10 overbound by a mean 7% (0.9 eV). Removal energies haven't been checked against measurements, and aren't etch rates. They can jump by several eV between coverages, with how well the hole heals. Of about 1,600 whose remaining atoms another calculation also reached, a fifth were over 10% lower with the rest in its lowest known form. RPBE's removal energies can be far below the others'. In one test each on Si, TiN and HfO₂, relaxing the slabs in RPBE at its own volume raised them by 1, 5 and 19% (up to 0.65 eV), which closed under a fifth of that difference. A second search, twice as hard and from another seed, ended over 0.05 eV a cell above or below the first in 3 of 78 plain overlayers, and in 33 of 76 rebuilt layers. Those 33 differed by a median 3% of the mean reaction energy (0.04 eV), and four by over 10%. On the same structures and one k-point, VASP differed from our DFT code by a mean 0.7% in both 173 reaction energies (0.01 eV) and 100 removal energies (0.03 eV).", "lowest_structure_in_r²SCAN+rVV10": "The added atoms lie on the surface, and break none of its back bonds.", "reaction_energies_eV (negative is downhill)": [{"reaction": "Cl(surface) + HF(g) → F(surface) + HCl(g)", "mean_from_the_starting_surface": {"r²SCAN+rVV10": 0.34, "RPBE": 0.25, "rev-vdW-DF2": 0.37, "HSE06": 0.33}, "methods_on_its_sign": "they agree", "mean_from_4_to_6_in_the_cell": {"r²SCAN+rVV10": 0.34, "RPBE": 0.25, "rev-vdW-DF2": 0.36, "HSE06": 0.34}}, {"reaction": "Cl(surface) + 1/2 F₂(g) → F(surface) + 1/2 Cl₂(g)", "mean_from_the_starting_surface": {"r²SCAN+rVV10": -1.51, "RPBE": -1.55, "rev-vdW-DF2": -1.48, "HSE06": -1.59}, "methods_on_its_sign": "they agree"}], "taking_off_an_atom": {"about": "The energy to take one atom of the surface into the gas, alone or with ligands from within 5 Å. PET-MAD-S ranked up to 12 unlike atoms that have enough within that reach, mostly with only their own and the nearest others, and DFT relaxed what the easiest of those left behind. That had no further search, so each value is an upper bound on its reaction's energy in this cell. A lone atom was taken from a modified site. Bonds and moves are net changes, since a like atom can drop into the hole. Only these products were tried.", "from_this_surface": [{"leaves_as": "GeF(g)", "its_unpaired_electrons_in_r²SCAN+rVV10": 1, "energy_eV": {"r²SCAN+rVV10": 4.36, "RPBE": 3.08, "rev-vdW-DF2": 3.51, "HSE06": 4.23}, "methods_on_the_sign": "they agree", "bonds_cut": {"Ge–Ge": 3}, "its_ligands": "It had 1 of its 1 ligand already.", "atoms_tried": 8, "largest_move_of_the_rest_Å": 2.32}, {"leaves_as": "GeF₂(g)", "its_unpaired_electrons_in_r²SCAN+rVV10": 0, "energy_eV": {"r²SCAN+rVV10": 2.64, "RPBE": 1.26, "rev-vdW-DF2": 1.57, "HSE06": 2.33}, "methods_on_the_sign": "they agree", "bonds_cut": {"Ge–Ge": 3, "Ge–Cl": 1, "Ge–F": 2}, "net_bonds_gained_by_the_rest": {"Ge–Cl": 1}, "its_ligands": "It had none of its 2 ligands, and took 2 from other atoms.", "atoms_tried": 8, "largest_move_of_the_rest_Å": 2.22}, {"leaves_as": "GeF₄(g)", "its_unpaired_electrons_in_r²SCAN+rVV10": 0, "energy_eV": {"r²SCAN+rVV10": 3.55, "RPBE": 2.12, "rev-vdW-DF2": 2.69, "HSE06": 3.13}, "methods_on_the_sign": "they agree", "bonds_cut": {"Ge–Ge": 3, "Ge–F": 3}, "its_ligands": "It had 1 of its 4 ligands, and took 3 from other atoms.", "atoms_tried": 1, "largest_move_of_the_rest_Å": 0.56}], "from_the_starting_surface": [{"leaves_as": "GeCl(g)", "its_unpaired_electrons_in_r²SCAN+rVV10": 1, "energy_eV": {"r²SCAN+rVV10": 4.75, "RPBE": 3.36, "rev-vdW-DF2": 3.96, "HSE06": 4.51}, "methods_on_the_sign": "they agree", "bonds_cut": {"Ge–Ge": 3}, "its_ligands": "It had 1 of its 1 ligand already.", "atoms_tried": 2, "largest_move_of_the_rest_Å": 1.55, "with_the_rest_in_its_lowest_known_form": {"about": "Another calculation reached a lower structure of the remaining atoms, from another starting surface on the same held atoms. Getting there from this one may take several hops, which weren't calculated.", "energy_eV": {"r²SCAN+rVV10": 4.51, "RPBE": 3.48, "rev-vdW-DF2": 3.78, "HSE06": 4.32}}}]}, "the_modified_layer": {"about": "All in r²SCAN+rVV10, as means over each group. For the surface's own atoms, two numbers are the values before and after the modification. Bonds are judged by distance. A back bond joins two of the starting surface's atoms, other than H and terminal groups, and counts as broken once it's 25% longer or another atom has gone into it. ICOHP (more negative for a stronger covalent bond, and not a bond energy) and the bond order ICOBI come from our DFT code's own, still provisional projection, and compare only between bonds of the same elements. Bader's charges are left out where their basins are in doubt. Löwdin's depend on the projection, and show only trends.", "added_atoms": [{"atoms": "6 F, bonded to 1 Ge", "height_over_those_Å": 1.62, "Bader_charge_e": -0.69, "Löwdin_charge_e": -0.45, "F–Ge": {"length_Å": 1.735, "ICOHP_eV": -7.09, "ICOBI": 0.7}}], "lowest_and_highest_added_atom_over_the_starting_top_Å": [-0.43, -0.43], "mean_distance_to_the_nearest_like_added_atom_Å": {"F": 3.86}, "the_surface's_atoms": [{"atoms": "6 Ge, bonded to 1 F of the added atoms", "rise_Å": -0.03, "Bader_charge_e": [0.52, 0.72], "change_of_Löwdin_charge_e": 0.29, "back_bonds_an_atom": {"before": 3.0, "kept": 3.0}, "kept_back_bonds": {"to": "Ge", "length_Å": [2.473, 2.471], "ICOHP_eV": [-4.98, -5.12], "ICOBI": [0.832, 0.834]}}], "broken_back_bonds_in_the_cell": 0}, "levels_eV": {"about": "The edges are the highest filled and lowest empty levels on the mesh, from the vacuum over the top face. The whole slab's are often states of its untreated back, so the upper half's take only levels with a third or more of their weight above about the starting slab's middle, and can jump by 1 eV or more as a level crosses that share. They are a thin slab's, which may be surface states, and aren't the bulk's ionisation energy or electron affinity.", "edges": {"r²SCAN+rVV10": {"before": {"whole_slab": [-6.4, -5.08], "upper_half": [-6.4, -5.08]}, "after": {"whole_slab": [-6.95, -5.62], "upper_half": [-6.95, -5.62]}}, "HSE06": {"before": {"whole_slab": [-6.65, -4.92], "upper_half": [-6.65, -4.92]}, "after": {"whole_slab": [-7.25, -5.55], "upper_half": [-7.25, -5.55]}}}, "rise_of_the_vacuum_level_over_the_held_atoms'_potential": {"r²SCAN+rVV10": 0.55, "RPBE": 0.51, "rev-vdW-DF2": 0.55, "HSE06": 0.59}}, "other_structures": {"others_that_r²SCAN+rVV10_relaxed_to_within_0.01_to_0.2_eV_a_cell": 0, "some_with_other_sites_or_bonds (which needn't be the next lowest)": [{"r²SCAN+rVV10_energy_above_this_one_eV_a_cell": 0.36, "added_atoms": "5 F bonded to 1 Ge; 1 F bonded to 2 Ge. Broken bonds of the surface's own: 1."}]}, "structure": {"about": "Relaxed in r²SCAN+rVV10, in Cartesian Å, and without its 56 deepest atoms.", "cell": [[11.313, 0.0, 0.0], [0.0, 11.313, 0.0], [0.0, 0.0, 31.0]], "added": ["F 11.20 5.75 12.86", "F 2.74 8.60 12.86", "F 2.89 2.74 12.86", "F 5.74 5.60 12.86", "F 5.59 0.08 12.85", "F 8.41 2.90 12.85"], "others": ["Cl 11.26 0.09 13.24", "Cl 8.40 8.54 13.24", "Ge 0.50 10.81 11.26", "Ge 8.99 7.99 11.26", "Ge 5.13 0.53 11.24", "Ge 7.96 3.35 11.24", "Ge 3.34 2.30 11.24", "Ge 6.18 5.14 11.24", "Ge 2.29 9.03 11.24", "Ge 10.77 6.20 11.24", "Ge 1.35 7.13 10.01", "Ge 4.30 4.19 10.01", "Ge 4.18 9.96 10.00", "Ge 9.84 4.30 10.00", "Ge 7.01 1.47 10.00", "Ge 9.96 9.84 9.99", "Ge 1.47 1.35 9.99", "Ge 7.13 7.02 9.99"]}, "run_times": ["r²SCAN+rVV10 relaxation of the starting surface in our DFT code, with other functionals' single points (80 atoms): 775 s on 16 vCPUs (AMD EPYC).", "r²SCAN+rVV10 relaxations of a gas in our DFT code, with other functionals' single points, 8 runs (2 to 5 atoms): 71 to 1,851 s each on 8 vCPUs (AMD EPYC).", "relaxations with the treatment undone, on the learned potential PET-MAD-S (1.6): 192 s on 16 vCPUs (Intel Xeon).", "r²SCAN+rVV10 relaxations of the surfaces that products leave behind, in our DFT code, with other functionals' single points (78 atoms): 4,196 s on 16 vCPUs (Intel Xeon).", "HSE06 single points in our DFT code, from r²SCAN+rVV10's states, 2 runs (80 atoms): 105 to 173 s each on one H100.", "a look for atoms to remove, on the learned potential PET-MAD-S (1.6): 32 s on 16 vCPUs (Intel Xeon).", "basin hopping on the learned potentials PET-MAD-XS and PET-MAD-S (1.6), 2 runs (80 atoms): 806 to 1,103 s each on 16 vCPUs (AMD EPYC, Intel Xeon).", "r²SCAN+rVV10 relaxations of a coverage's candidates in our DFT code, with other functionals' single points (80 atoms): 4,521 s on 16 vCPUs (AMD EPYC).", "relaxations with a learned potential, and not DFT (80 atoms): 1 s on one shared H100.", "r²SCAN+rVV10 relaxations of the surfaces that products leave behind, in our DFT code, with other functionals' single points (78 atoms): 12,139 s on 32 vCPUs (Intel Xeon).", "a look for atoms to remove, on the learned potential PET-MAD-S (1.6): 46 s on 32 vCPUs (AMD EPYC 9755)."]}